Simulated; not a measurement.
{"formula": "Ba2EuCl7", "space_group": "P2_1/c", "property": "relaxed structure and formation energy", "method": {"name": "r²SCAN+rVV10", "program": "dft"}, "notes": ["A learned potential took the relaxation's first steps, and DFT finished it. No distortion of lower symmetry was looked for, except any that an order of spins or orbitals brings, so the crystal may be unstable against one.", "The hull is built from a list of measured and predicted phases of these elements, in the same method. Most of those were relaxed by a learned potential and then loosely by DFT, which in a few left the potential's cell as it was.", "A label such as Ba1 counts that element's sites, in the structure's order.", "The formation energy is relative to bcc Ba, distorted bcc Eu (antiferromagnetic in r²SCAN+rVV10) and Cl₂ molecules.", "r²SCAN puts Eu's filled 4f levels too high, which narrows the gap of a compound of divalent Eu or closes it, and its volume can be 5% too small. It also binds trivalent Eu too weakly, by about 0.6 eV for each Eu atom beyond its usual error, in our test against measurement.", "Beside the open 4f shell of trivalent Ce, Eu or Yb, the gap in r²SCAN+rVV10 usually opens at the 4f levels, and was 4 to 8 times too narrow in our tests on five oxides.", "r²SCAN+rVV10 can choose the wrong magnetic order, or give one to a crystal that really has none."], "caution": "Some of these results are doubtful; see the notes after them.", "values": {"formation_energy_eV_per_atom": -2.775, "energy_above_hull_meV_per_atom": 21, "cohesive_energy_eV_per_atom": 4.38, "band_gap_eV": 0.2, "gap_is_direct": false, "least_direct_gap_eV": 0.26, "density_g_per_cm3": 4.02, "volume_Å3_per_atom": 27.89, "magnetic_order": "ferromagnetic", "kind_of_order_is_decided_in_this_method": false, "net_moment_μB_per_formula_unit": 6.0, "dimensions_of_bonding": 3, "is_polar": false, "nearest_neighbours_Å": {"Eu–Cl": 2.72, "Ba–Cl": 3.09}, "neighbours": {"Ba1 and Ba2": "10 Cl (9 at 3.09 to 3.31 and 1 at 3.91 to 3.97 Å)", "Eu": "7 Cl at 2.72 to 2.84 Å", "Cl1, Cl2, Cl6 and Cl7": "1 Eu at 2.75 to 2.84 Å and 3 Ba at 3.14 to 3.31 Å", "Cl3 and Cl4": "1 Eu at 2.72 to 2.73 Å and 3 Ba (2 at 3.22 to 3.29 and 1 at 3.91 to 3.97 Å)", "Cl5": "1 Eu at 2.77 Å and 2 Ba at 3.09 Å"}, "lowest_mixture_of_other_formulas": [{"formula": "Ba8Eu7Cl34", "space_group": "I4/m", "share_of_atoms": 0.7, "formation_energy_eV_per_atom": -2.869, "structure_is_from": "the Materials Project"}, {"formula": "BaCl2", "space_group": "Pnma", "share_of_atoms": 0.257, "formation_energy_eV_per_atom": -3.03, "structure_is_from": "the Materials Project"}, {"formula": "Cl2", "space_group": "Cmce", "share_of_atoms": 0.043, "formation_energy_eV_per_atom": -0.207, "structure_is_from": "the Materials Project"}], "energy_above_that_mixture_meV_per_atom": 21}, "measured": ["Measured at an unlisted temperature: a = 6.816 Å, b = 15.590 Å, c = 10.543 Å and β = 90.67° (Zeitschrift für Kristallographie - New Crystal Structures 213, 690, 1998; COD 8101640). The relaxed volume is 0.4% smaller. In the measured cell, the relaxed fractional coordinates put every atom within 0.10 Å of its measured place.", "Measured: volume 28.01 Å³/atom (293 K, diffraction)."], "structure": {"cell": {"a": 6.76, "b": 15.627, "c": 10.562, "beta": 90.84}, "sites": [["Ba", "4e", 0.2344, 0.062, 0.3254], ["Ba", "4e", 0.2332, 0.7217, 0.4483], ["Eu", "4e", 0.2881, 0.1251, 0.7859], ["Cl", "4e", 0.0102, 0.2419, 0.3059], ["Cl", "4e", 0.0106, 0.1036, 0.584], ["Cl", "4e", 0.2094, 0.5455, 0.2861], ["Cl", "4e", 0.2179, 0.1435, 0.0387], ["Cl", "4e", 0.3473, 0.57, 0.6215], ["Cl", "4e", 0.4936, 0.604, 0.9312], ["Cl", "4e", 0.4942, 0.7265, 0.2025]], "relaxed_in": "r²SCAN+rVV10", "before_relaxation": {"source": "a measured one from the Crystallography Open Database", "space_group": "P2_1/c", "cell": {"a": 6.816, "b": 15.59, "c": 10.543, "beta": 90.67}, "sites": [["Ba", "4e", 0.2356, 0.0615, 0.3245], ["Ba", "4e", 0.2371, 0.7208, 0.4488], ["Eu", "4e", 0.2818, 0.1268, 0.7837], ["Cl", "4e", 0.0077, 0.2417, 0.3049], ["Cl", "4e", 0.0098, 0.1044, 0.5841], ["Cl", "4e", 0.204, 0.5427, 0.2883], ["Cl", "4e", 0.2164, 0.1433, 0.0355], ["Cl", "4e", 0.3606, 0.5706, 0.623], ["Cl", "4e", 0.4973, 0.6035, 0.93], ["Cl", "4e", 0.4975, 0.726, 0.203]]}}, "notes_on_the_results": {"notes": ["Another state ties with parallel spins, which are shown by convention.", "The lowest orders that were compared lie within 1 meV per magnetic atom of each other, so in this method the crystal would order only below about 10 K, if at all, unless other pairs of spins couple more strongly.", "Through its 10 Cl, each Ba shares faces with 2 Ba and 1 Eu, edges with 5 Ba and 3 Eu, and corners with 3 Ba and 1 Eu. Through its 7 Cl, Eu shares faces with 2 Ba, edges with 6 Ba, and corners with 2 Ba.", "Learned potentials relaxed some other structures of this formula and put them higher, and DFT didn't calculate them, so one may still be lower. The nearest are in space groups C2/c and P2_1, and are estimated to lie about 30 and 50 meV per atom higher.", "The relaxed crystal is itself among the listed phases, one from the Materials Project, and the Materials Project or the COD lists a sample in its space group.", "Its Eu has a moment of about 6 μB, which marks it as trivalent, or nearly so. The real trivalent ion has no moment in its ground state, since its orbital moment, which is left out here, cancels its spin. r²SCAN+rVV10 also puts its one empty majority-spin 4f level at or just above the Fermi level, which closes any real gap or makes it far too narrow.", "The magnetic order is undecided, since the lowest states are too close to rank with confidence.", "The gap depends on the order: in r²SCAN+rVV10 and on the same k-points, another state, with opposed spins and no net moment, has a gap that is 0.07 eV wider.", "The band gap is indirect, from Γ to the zone-boundary point k = (0.5, 0, 0). Both edges of the gap belong to the majority spin. The least direct gap within one spin lies at a point near k = (0.25, 0, −0.07). Here k is in the reciprocal axes of the conventional cell."], "on_the_method": {"known_error": "On compounds with a large volume per atom in our tests, it missed measured formation enthalpies by 0.06 eV per atom and volumes by 1.7% on average. Its competing phases and elements may have used any of our builds. Put on one zero, their energies agreed within 0.13 meV per atom in nine of ten, but about one magnetic run in fifty ended in another state."}}, "run_times": {"relaxation_and_ground_state": ["The learned potential PET-OMat, first guess at the structure, which DFT may not use (40 atoms): 12 s on 4 vCPUs (AMD EPYC).", "r²SCAN+rVV10 single point, 21 runs (spin-polarised): from 24 s (40 atoms, 12 k-points) to 2.5 min (40 atoms, 48 k-points) on 16 vCPUs (AMD EPYC), summing to 18 min.", "r²SCAN+rVV10 relaxation (40 atoms, 24 k-points, spin-polarised, 5 steps): 68 s on 16 vCPUs (AMD EPYC).", "r²SCAN+rVV10 single point with band energies, 2 runs (40 atoms, 48 k-points, spin-polarised): 76 s (bands at 20 k-points) and 2.6 min (bands at 78 k-points) on 16 vCPUs (AMD EPYC).", "Together these used 6.2 vCPU-hours."]}}